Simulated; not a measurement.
{"formula": "ScHfPd2Al4", "space_group": "Amm2", "property": "relaxed structure and formation energy", "method": {"name": "r²SCAN", "program": "dft", "known_error": "On alloys and other crystals with few anions or none in our tests, it missed measured formation enthalpies by 0.05 eV per atom and volumes by 1.5% on average. Its competing phases and elements may have used any of our builds. Put on one zero, their energies agreed within 0.13 meV per atom in nine of ten, but about one magnetic run in fifty ended in another state."}, "notes": ["A learned potential took the relaxation's first steps, and DFT finished it. No distortion of lower symmetry was looked for, except any that an order of spins or orbitals brings, so the crystal may be unstable against one.", "The values with spin–orbit coupling rest on a further run, with no atom moved. All the others leave it out.", "The hull is built from a list of measured and predicted phases of these elements, in the same method. Most of those were relaxed by a learned potential and then loosely by DFT, which in a few left the potential's cell as it was.", "In our tests the cohesive energies of 22 transition metals missed by 0.4 eV per atom on average, and a compound carries its elements' errors in proportion.", "The states at the Fermi level are averaged over about 0.1 eV.", "A label such as Pd1 counts that element's sites, in the structure's order.", "The formation energy is relative to hcp Sc (ferromagnetic in r²SCAN, unlike the real metal; the moments lower that metal by about 40 meV per Sc atom), hcp Hf, fcc Pd (ferromagnetic in r²SCAN, unlike the real metal; the moments lower that metal by about 10 meV per Pd atom) and fcc Al.", "Our list of phases has no other structure of this formula, so none was compared."], "structure": {"cell": {"a": 6.592, "b": 4.208, "c": 9.773}, "sites": [["Sc", "2a", 0, 0, 0], ["Hf", "2b", 0.5, 0, 0.1461], ["Pd", "2a", 0, 0, 0.2796], ["Pd", "2b", 0.5, 0, 0.8656], ["Al", "4c", 0.2026, 0, 0.7068], ["Al", "4c", 0.3001, 0, 0.438]], "relaxed_in": "r²SCAN", "before_relaxation": {"source": "a calculated one from the Open Quantum Materials Database", "space_group": "Amm2", "cell": {"a": 6.625, "b": 4.209, "c": 9.817}, "sites": [["Sc", "2a", 0, 0, 0], ["Hf", "2b", 0.5, 0, 0.1469], ["Pd", "2a", 0, 0, 0.2806], ["Pd", "2b", 0.5, 0, 0.866], ["Al", "4c", 0.2028, 0, 0.7059], ["Al", "4c", 0.2997, 0, 0.4402]]}}, "values": {"formation_energy_eV_per_atom": -0.762, "energy_above_hull_meV_per_atom": 25, "cohesive_energy_eV_per_atom": 4.88, "band_gap_eV": 0.0, "states_at_fermi_level_per_eV_per_atom": 0.21, "unenhanced_sommerfeld_coefficient_mJ_per_K2_per_mol_of_atoms": 0.5, "density_g_per_cm3": 6.67, "volume_Å3_per_atom": 16.94, "magnetic_order": "none", "formation_energy_with_spin_orbit_eV_per_atom": -0.761, "band_gap_with_spin_orbit_eV": 0.0, "states_at_fermi_level_with_spin_orbit_per_eV_per_atom": 0.22, "dimensions_of_bonding": 3, "is_polar": true, "nearest_neighbours_Å": {"Pd–Al": 2.5, "Sc–Pd": 2.73, "Hf–Pd": 2.74}, "neighbours": {"Sc": "3 Pd (1 at 2.73 and 2 at 3.01 Å), 10 Al (4 at 2.95, 2 at 3.16 and 4 at 3.21 Å) and 2 Hf at 3.59 Å [2 more Pd at 3.55 Å]", "Hf": "3 Pd (1 at 2.74 and 2 at 3.01 Å), 10 Al (4 at 2.94, 2 at 3.14 and 4 at 3.21 Å) and 2 Sc at 3.59 Å [2 more Pd at 3.55 Å]", "Pd1": "6 Al (2 at 2.51 and 4 at 2.59 Å) and 3 Sc (1 at 2.73 and 2 at 3.01 Å)", "Pd2": "6 Al (2 at 2.50 and 4 at 2.58 Å) and 3 Hf (1 at 2.74 and 2 at 3.01 Å)", "Al1": "3 Pd (1 at 2.50 and 2 at 2.59 Å), 2 Al at 2.67 and 2.70 Å, 2 Hf at 2.94 Å and 3 Sc (1 at 3.16 and 2 at 3.21 Å) [2 more Al at 3.15 Å]", "Al2": "3 Pd (1 at 2.51 and 2 at 2.58 Å), 2 Al at 2.64 and 2.70 Å, 2 Sc at 2.95 Å and 3 Hf (1 at 3.14 and 2 at 3.21 Å) [2 more Al at 3.15 Å]"}, "shortest_distances_of_other_pairs_Å": {"Pd–Pd": 4.0}, "lowest_mixture_of_other_formulas": [{"formula": "Hf6Pd7Al16", "space_group": "Fm-3m", "share_of_atoms": 0.585, "formation_energy_eV_per_atom": -0.75, "structure_is_from": "the Materials Project"}, {"formula": "Sc6Pd5Al7", "space_group": "P6_3/mcm", "share_of_atoms": 0.29, "formation_energy_eV_per_atom": -0.864, "structure_is_by_analogy": true}, {"formula": "ScPdAl2", "space_group": "Cmcm", "share_of_atoms": 0.113, "formation_energy_eV_per_atom": -0.809, "structure_is_by_analogy": true}, {"formula": "HfAl2", "space_group": "P6_3/mmc", "share_of_atoms": 0.012, "formation_energy_eV_per_atom": -0.512, "structure_is_from": "the Materials Project"}], "energy_above_that_mixture_meV_per_atom": 25}, "notes_on_the_results": {"notes": ["No lower state came from starting with parallel or opposed spins."]}, "run_times": {"relaxation_and_ground_state": ["The learned potential PET-MAD, first guess at the structure, which DFT may not use (8 atoms): 13 s on 4 vCPUs (AMD EPYC).", "r²SCAN single point, 9 runs (8 atoms): from 11 s (240 k-points, light settings) to 25 s (750 k-points) on 4 vCPUs (AMD EPYC), summing to 2.5 min.", "r²SCAN single point, 4 runs (16 atoms, spin-polarised, light settings): from 14 s (120 k-points) to 20 s (150 k-points) on 16 vCPUs (AMD EPYC), summing to 70 s.", "r²SCAN relaxation, 2 runs (8 atoms): 11 s (288 k-points, 6 steps) and 18 s (750 k-points, 5 steps) on 16 vCPUs (AMD EPYC).", "r²SCAN single point with band energies (8 atoms, 320 k-points, bands at 286 k-points): 14 s on 16 vCPUs (AMD EPYC).", "r²SCAN single point with density of states (8 atoms, 162 k-points, 1,296-point k-mesh for the density of states): 13 s on 16 vCPUs (AMD EPYC).", "r²SCAN+SOC single point with density of states (8 atoms, 162 k-points, 1,296-point k-mesh for the density of states): 28 s on 16 vCPUs (AMD EPYC).", "Together these used 52 vCPU-minutes."]}}